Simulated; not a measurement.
{"formula": "PaMoO5", "space_group": "C2/c", "property": "a calculation that gave no result", "of": {"calculation": "a fit to the energies of spin orders", "settings": {"transition": "Néel"}}, "method": {"name": "a fit to the energies of spin orders, for the crystal as relaxed in r²SCAN", "program": "The DFT code for the ground state"}, "notes": ["The remaining notes are on the crystal's structure and ground state.", "Few compounds of Pa have been made, so a missing competing phase is likelier than usual.", "r²SCAN can choose the wrong magnetic order, or give one to a crystal that really has none."], "caution": "Some of these results are doubtful; see the notes after them.", "structure": {"cell": {"a": 8.813, "b": 6.427, "c": 7.574, "beta": 115.43}, "sites": [["Pa", "4e", 0, 0.4536, 0.25], ["Mo", "4a", 0, 0, 0], ["O", "4e", 0, 0.0676, 0.25], ["O", "8f", 0.0122, 0.2977, 0.9687], ["O", "8f", 0.2453, 0.025, 0.626]], "relaxed_in": "r²SCAN", "starting_structure": "a calculated one from the Alexandria database"}, "ground_state": {"method": "r²SCAN", "program": "dft", "energy_above_hull_meV_per_atom": 57, "magnetic_order": "antiferromagnetic"}, "notes_on_the_results": {"notes": ["Those differ slightly, which adds to the error of any difference between the runs, and can by itself fail a check.", "The calculation in r²SCAN gave no ordering temperature. The couplings were to be fitted to the energies of collinear orders. 16 runs were made, in cells of up to 28 atoms, of which 5 are left out, for moments that changed their sizes or directions. The k-meshes have 50 to 128 points. The order's distortion, which is averaged out of the structure, is left out of these runs too. It lowers the calculated order, so the model can understate that order's stability and its ordering temperature. That leaves too few to fix the couplings, so there are no values. Spins that turn over or change size with their order don't follow a Heisenberg model.", "The remaining notes are on the crystal's structure and ground state.", "The crystal lies 57 meV per atom above another structure of this formula, one built by analogy with a form of UNbO₅, in space group Pcca.", "In its magnetic order, a distortion shifts atoms by up to 0.05 Å, which is averaged out in the structure that is given.", "Without a U, the gap in r²SCAN of a compound with moments on an open d shell can be several times too narrow."]}, "run_times": {"this_calculation": ["r²SCAN single point, 16 runs (spin-polarised): from 9 s (28 atoms, 64 k-points) to 74 s (28 atoms, 60 k-points) on 16 vCPUs, summing to 9.0 min.", "r²SCAN single point (14 atoms, 128 k-points, spin-polarised): 3.1 min on 16 vCPUs (Intel Xeon).", "Together these used 3.2 vCPU-hours."]}}